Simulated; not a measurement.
{"formula": "Pu2BrCl8", "space_group": "P-1", "property": "Bader charges", "method": {"name": "r²SCAN+rVV10, with Bader's analysis of the density", "program": "our DFT code", "known_error": "In our tests on over 100 crystals, our DFT code's and VASP's mean charges of an element differed by 0.01 e in the median, and by about 0.3 e at most, in perchlorates, where our DFT code's match a calculation with all the electrons."}, "notes": ["Sites are numbered by element in the order of the structure's list, and are given only where an element's atoms differ by 0.05 e or more.", "A Bader charge is not an oxidation state: in a salt it's usually smaller, and in an alloy it also counts how the atoms share the space.", "Our own script averages the atoms' charges, and gives any maximum of the density on a bond between two like atoms of a non-metal or metalloid to those atoms.", "The values leave out spin–orbit coupling.", "The remaining notes are on the crystal's structure and ground state.", "A partly filled 5f shell has several states in r²SCAN, and a calculation can end in one that is up to 0.1 eV per atom above the lowest, with another gap and another ranking of the magnetic orders. An order of the 5f electrons can distort a crystal far more here than it really does: in our tests it strained a cubic one by 3.5%.", "r²SCAN puts the filled 5f levels of plutonium too high and the empty ones too low, so the real gap may be much wider than r²SCAN's, as it was by 1.5 to 2 eV in our tests of three dioxides.", "With spin–orbit coupling a gap in r²SCAN+rVV10 is usually too narrow, so it needn't be nearer the real one than the gap without.", "r²SCAN+rVV10 can choose the wrong magnetic order, or give one to a crystal that really has none."], "caution": "The crystal's structure or ground state is in some doubt; see the notes after the results.", "structure": {"cell": {"a": 5.907, "b": 7.115, "c": 8.476, "alpha": 114.11, "beta": 92.56, "gamma": 100.58}, "sites": [["Pu", "2i", 0.0013, 0.4584, 0.2412], ["Br", "1a", 0, 0, 0], ["Cl", "2i", 0.1312, 0.2949, 0.4561], ["Cl", "2i", 0.195, 0.3502, 0.9243], ["Cl", "2i", 0.3475, 0.7573, 0.33], ["Cl", "2i", 0.4112, 0.745, 0.8027]], "relaxed_in": "r²SCAN+rVV10", "starting_structure": "a calculated one from the Alexandria database"}, "values": {"mean_charges_e": {"Pu": 2.22, "Br": -0.19, "Cl": -0.53}, "charges_of_unlike_sites_e": {"Cl1": -0.58, "Cl2": -0.51, "Cl3": -0.51, "Cl4": -0.52}, "mean_basin_volumes_Å3": {"Pu": 18.0, "Br": 30.7, "Cl": 30.7}}, "ground_state": {"method": "r²SCAN+rVV10", "program": "our DFT code", "energy_above_hull_meV_per_atom": 157, "magnetic_order": "antiferromagnetic"}, "notes_on_the_results": {"notes": ["The remaining notes are on the crystal's structure and ground state.", "The crystal's relaxation began in space group C2/m with 11 atoms in the primitive cell, and didn't keep that symmetry.", "The ground state's moments on plutonium are the spins alone, without the orbital moments that spin–orbit coupling brings. The real moments on plutonium, and their order, may be quite different, or they may vanish.", "Against the structure on which the magnetic orders were first compared, the lowest one's relaxation strains the crystal by up to 11.2% and shifts atoms by up to 0.59 Å."]}, "run_times": {"this_property": ["Our DFT code, r²SCAN+rVV10 single point with Bader charges (22 atoms, 144 k-points, spin-polarised): 4.7 min on 16 vCPUs (Intel Xeon)."]}}